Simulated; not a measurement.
{"formula": "La2Ru2Si2C", "space_group": "C2/m", "property": "Mössbauer parameters", "of": {"nucleus": "99Ru"}, "method": {"name": "r²SCAN", "program": "dft", "known_error": "In our tests its isomer shifts missed 11 measured ones by 0.06 mm/s on average, of a range of 1.9."}, "notes": ["The parameters are for atoms at rest. Velocities are for the γ ray of 89.4 keV. The coupling is eQVzz, for the excited level's tabulated quadrupole moment Q of +231 mb (Stone, IAEA, INDC(NDS)-0833, 2021).", "The isomer shift is against Ru metal, from the density at the nucleus by a straight line that is fitted to the measured shifts of 11 sites. Four of those are complex ions, which we calculated in salts of our own choice. We haven't compared this nucleus's calculated couplings with measured ones."], "structure": {"cell": {"a": 11.339, "b": 4.126, "c": 7.194, "beta": 126.85}, "sites": [["La", "4i", 0.4414, 0, 0.6942], ["Ru", "4i", 0.1936, 0, 0.0844], ["Si", "4i", 0.1839, 0, 0.7424], ["C", "2a", 0, 0, 0]], "relaxed_in": "r²SCAN", "starting_structure": "a calculated one, made by putting other elements into a structure from the Materials Project or the Crystallography Open Database and relaxing it with the learned potential PET-OMat"}, "values": {"sites": {"Ru": {"isomer_shift_mm_per_s": -0.08, "quadrupole_coupling_mm_per_s": -0.22, "Vzz_1e21_V_per_m2": -2.78, "asymmetry": 0.38, "Vzz_axis": "at 15° to its shortest bond (to C)"}}}, "ground_state": {"method": "r²SCAN", "program": "dft", "energy_above_hull_meV_per_atom": 0, "magnetic_order": "none"}, "notes_on_the_results": {"notes": ["By Löwdin's projections, Ru's d orbitals hold 7.31 electrons, and dxy + dx²−y² − (dxz + dyz)/2 − dz² is +0.21, with z along the axis of Vzz. These counts move charge from anions to cations, so they compare only between sites with like neighbours, and to about 0.03 electron. A positive imbalance makes Vzz more positive, but uneven p orbitals, which aren't counted, often outweigh it."]}, "run_times": {"this_property": ["r²SCAN single point with electric field gradients, 2 runs (7 atoms): 14 s (1,536 k-points) and 24 s (3,267 k-points) on 16 vCPUs (AMD EPYC).", "r²SCAN single point (7 atoms, 672 k-points): 9 s on 16 vCPUs (AMD EPYC).", "Together these used 13 vCPU-minutes."]}}